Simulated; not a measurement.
{"property": "formation energy and charge levels of a defect in a 2D semiconductor or insulator", "host": "monolayer GaTe (GaSe type)", "formula": "GaTe", "defect": "B on a site of Te", "symbol": "B_Te", "series": ["Atoms on a site of Te, in monolayer GaTe, with what is put in changing", "Monolayers with B on the site of an anion, with the host changing"], "method": "Plane-wave PAW DFT in our DFT code, on a free-standing monolayer that repeats only in its plane, with no symmetry and no vibrations. r²SCAN+rVV10 made 74 rough relaxations in a cell of 36 sites at one k-point, from different sites, remade bonds, random moves and net spins, and from the lowest neutral shapes among 120 relaxations in a learned potential. The search had no starts from the learned potential PET-MAD. In 3,051 other cases its starts gave a neutral form over 0.1 eV (4% of a typical gap) below the other first starts' in 1.0%, and such a form of another defect in 2.4%. That test covered only neutral states. r²SCAN+rVV10 relaxed the lowest few at each charge in the main cell of 144 sites at Γ, and HSE06, which has no dispersion here, relaxed the lowest few of those, and each charge's shape at the next. r²SCAN+rVV10 also tried HSE06's lowest. rev-vdW-DF2 relaxed only r²SCAN+rVV10's lowest, or failing that HSE06's. Each of these three functionals has its own lattice, which is held. Forces were brought under 0.025 eV/Å. The charges from −2 to +2 were tried. The screened hybrid is a single point on HSE06's structure. It is r²SCAN with a share of exact exchange that follows the sheet's calculated screening, from 11% at short range to 100% at long range. Spin–orbit coupling is only in the values that name it, which are single points with any moment along the normal. Each listed charge's lowest state in the main cell was tested by our DFT code's search for lower electronic states. A charged cell is corrected to a lone defect by our own form of the dielectric-slab correction (after Komsa and others, Phys. Rev. X 4, 031044), with r²SCAN+rVV10's static polarisabilities and the far atoms' potentials.", "lab_check_and_known_error": "This kind missed its lab check for levels, sites and ionisation energies, and passed it for the type of doping. The levels were measured by tunnelling in Mo and W dichalcogenides on substrates, while these sheets are free, and are themselves uncertain by 0.1 to 0.35 eV. With spin–orbit shifts added, HSE06's one-electron levels missed 21 measured depths by 0.30 eV on average (14% of the gap, against a mark of 10%), mostly by being shallower, and ordered 87% of clearly different pairs rightly. Its charge transition levels missed 12 by 0.29 eV (15%), the screened hybrid's by 0.27 (14%), and both ordered only 55% rightly. HSE06 had the measured type of doping in 24 of 26 cases, and the site, shape or spin in 10 of 14, some of them measured on thicker crystals, and two hosts' ionisation energies missed by 3% on average. Before doubtful measurements were set aside those were 25 of 29, 10 of 15 and, for three hosts, 6%. No formation energy was checked against a measurement. In r²SCAN+rVV10, and mostly in Mo and W dichalcogenides, a cell about twice as large moved formation energies and levels by 0.02 eV on average (under 1% of the mean energy or gap), though a shallow carrier's can move by 0.2. In that functional VASP repeated 49 formation energies to 0.02 eV on average (0.7% of their mean size), and 99 levels to under 0.01 eV (0.3% of the gap). In 59 cases from across this kind, a search with three times the starts found an HSE06 state that was over 0.1 eV lower (4% of a typical gap) at 10 of 195 charges, by up to 0.85 eV, though at none in a Mo or W dichalcogenide.", "definitions": "A defect counts as named while its guests stay near their sites and no other atom leaves its own by most of a bond. Other defects of the same atoms, such as swaps, weren't searched in full. Charge transition levels are thermodynamic, between the lowest shapes and spins found at each charge, and include the weakly screened energy of charging a sheet in vacuum. Of the band gaps, only the screened hybrid's and G₀W₀'s have that energy too, so a level just beyond another method's edge (a negative depth) can be inside a free sheet's gap. The screened hybrid's depths can be a few tenths of an eV too large, as its gap is mostly wider than G₀W₀'s and lacks spin–orbit coupling. A substrate or a dielectric would narrow the gap, and make donors and acceptors shallower. A carrier spreads over the cell if its mean weight on the outer half of the atoms is over 60% of that on all. A charge that is only such a carrier isn't counted, and a method that doesn't hold a charge has no value for its levels. A defect that is positive at mid-gap acts as a donor, and one that is negative as an acceptor, while a neutral one may still be a deep trap. There two charges are given where a level lies within 0.1 eV, and a neutral defect's spread carrier counts as given up. The screening length is 2π times the in-plane polarisability. One-electron levels are Kohn–Sham eigenvalues above that method's valence band, aligned by the far atoms with no charge correction. They're among the ten bands on either side of the last filled one, less those that spread over the cell. Without spin or spin–orbit coupling each holds two electrons. HSE06's solid reservoirs have r²SCAN+rVV10's cells, which are scaled to its own minimum unless they hold layers, chains or molecules. In a limit that is rich in one of the host's elements, the monolayer sets the other's, and no further compound is considered. A method in which the monolayer is unstable against its elements has no such limits. Heights count from the bent sheet, and nearest atoms are in Å from the defect's middle, with z along the normal. Moments are Hirshfeld's. A small v is a vacancy.", "notes": ["B_Te(+1) is counted, in r²SCAN+rVV10 and the runs that start from it, with another shape. There: One B lies 1.63 Å inwards and 0.43 Å sideways from a site of Te, with 4 Ga at 2.04, 2.11, 2.15 and 2.20 Å. Around a taken site of Te, Ga–Ga has closed from 4.06 to 3.38 Å and Ga–Ga has closed from 4.06 to 3.49 Å. Of the host's atoms, these have drawn apart: Ga–Ga from 2.43 to 2.94 Å. The sheet bends by 0.4 Å across the cell.", "B_Te(0) is counted, in r²SCAN+rVV10 and the runs that start from it, with another shape. There: One B lies 0.90 Å inwards from a site of Te, with 3 Ga at 2.06 (×2) and 2.08 Å. Around a taken site of Te, Ga–Ga has closed from 4.06 to 3.51 Å and Ga–Ga has closed from 4.06 to 3.56 Å.", "In HSE06 the level to the charge +2 lies well inside the valence band, and isn't listed.", "In HSE06 the level to the charge -2 lies well inside the conduction band, and isn't listed."], "host_values": {"lattice_constants_Å": {"HSE06": [4.091], "r²SCAN+rVV10": [4.064], "rev-vdW-DF2": [4.107]}, "bonds_in_HSE06_Å": {"Ga–Ga": [2.45], "Ga–Te": [2.67]}, "band_gap_eV": {"HSE06": 2.17, "screened hybrid": 2.83, "r²SCAN+rVV10": 1.85, "rev-vdW-DF2": 1.45, "r²SCAN+rVV10 with spin–orbit coupling": 1.71, "G₀W₀ from r²SCAN, on HSE06's structure": 2.87}, "valence_band_from_the_vacuum_eV": {"HSE06": -5.73, "screened hybrid": -6.09, "r²SCAN+rVV10": -5.54, "rev-vdW-DF2": -5.5, "r²SCAN+rVV10 with spin–orbit coupling": -5.41}, "static_screening_length_in_r²SCAN+rVV10_Å": 44.5, "carriers_trapped_by_the_perfect_sheet": {"about": "In the same cells and methods, the sheet with no defect was searched for a pair of holes or of electrons that traps itself, from joined atoms and broken bonds, and in HSE06 for a single carrier, from a few distortions. A positive depth means that they are lower trapped than in the band, and a negative one that the state is metastable. No barrier to trapping was calculated, and none of this was checked against a measurement.", "states": [{"carriers": "a hole", "structure_in_HSE06": "No bond is made or broken. The largest moment is 0.07 μB, on Te.", "transition": "(+1/0)", "above_the_valence_band_eV": {"HSE06": -0.29, "screened hybrid": 0.07}}]}, "formation_energy_eV_per_formula_unit": {"HSE06": -0.93, "r²SCAN+rVV10": -0.72, "rev-vdW-DF2": -0.58}}, "formation_energy_when_neutral_eV": {"caution": "Some of these results are doubtful; see the notes after them.", "from α-B and solid Te (P3_121)": {"HSE06": 4.05, "r²SCAN+rVV10": 3.75, "rev-vdW-DF2": 3.48}, "on the two limits": "They are lower bounds, since a guest's own compounds with the host's elements may form first, which can raise them by several eV.", "Ga-rich, with B from α-B": {"HSE06": 3.12, "r²SCAN+rVV10": 3.03, "rev-vdW-DF2": 2.91}, "Te-rich, with B from α-B": {"HSE06": 4.05, "r²SCAN+rVV10": 3.75, "rev-vdW-DF2": 3.48}, "notes_on_the_results": {"caution": ["At the charge 0, r²SCAN+rVV10 has another shape or spin than HSE06, and rev-vdW-DF2 starts from that."]}}, "charge_with_the_Fermi_level_at_mid_gap": {"HSE06": "-1", "screened hybrid": "-1", "r²SCAN+rVV10": "-1", "rev-vdW-DF2": "-1"}, "charges_stable_within_the_gap": {"HSE06": [1, 0, -1], "screened hybrid": [1, 0, -1]}, "charge_transition_levels": [{"transition": "(+1/0)", "from_the_vacuum_eV": {"HSE06": -5.51, "screened hybrid": -5.66, "r²SCAN+rVV10": -5.7, "rev-vdW-DF2": -5.6, "r²SCAN+rVV10 with spin–orbit coupling": -5.69}, "above_the_valence_band_eV": {"HSE06": 0.22, "screened hybrid": 0.43, "r²SCAN+rVV10": -0.17, "rev-vdW-DF2": -0.1, "r²SCAN+rVV10 with spin–orbit coupling": -0.28}, "below_the_conduction_band_eV": {"HSE06": 1.96, "screened hybrid": 2.41, "r²SCAN+rVV10": 2.01, "rev-vdW-DF2": 1.55, "r²SCAN+rVV10 with spin–orbit coupling": 1.99}, "notes_on_the_results": {"caution": ["At the charge +1, r²SCAN+rVV10 has another shape or spin than HSE06, and rev-vdW-DF2 starts from that. At the charge 0, r²SCAN+rVV10 has another shape or spin than HSE06, and rev-vdW-DF2 starts from that."]}}, {"transition": "(0/-1)", "caution": "Some of these results are doubtful; see the notes after them.", "from_the_vacuum_eV": {"HSE06": -5.12, "screened hybrid": -5.24, "r²SCAN+rVV10": -5.02, "rev-vdW-DF2": -5.02, "r²SCAN+rVV10 with spin–orbit coupling": -4.97}, "above_the_valence_band_eV": {"HSE06": 0.61, "screened hybrid": 0.85, "r²SCAN+rVV10": 0.52, "rev-vdW-DF2": 0.48, "r²SCAN+rVV10 with spin–orbit coupling": 0.44}, "below_the_conduction_band_eV": {"HSE06": 1.57, "screened hybrid": 1.99, "r²SCAN+rVV10": 1.33, "rev-vdW-DF2": 0.98, "r²SCAN+rVV10 with spin–orbit coupling": 1.28}, "notes_on_the_results": {"caution": ["At the charge 0, r²SCAN+rVV10 has another shape or spin than HSE06, and rev-vdW-DF2 starts from that."]}}], "agreement_of_the_methods": "HSE06, r²SCAN+rVV10 and rev-vdW-DF2 agree on the sign of the formation energy from the elements, and span 0.57 eV, or 14% of the largest. HSE06, screened hybrid, r²SCAN+rVV10 and rev-vdW-DF2 agree on its charge at mid-gap. From the vacuum, the 4 functionals' (+1/0) levels span 0.19 eV, or 9% of HSE06's gap. From the vacuum, the 4 functionals' (0/-1) levels span 0.22 eV, or 10% of HSE06's gap.", "states": [{"charge": 1, "method": "HSE06", "net_spin_μB": 0, "structure": "One B lies 1.55 Å inwards and 0.47 Å sideways from a site of Te, with 4 Ga at 2.04, 2.08, 2.15 and 2.18 Å. Around a taken site of Te, Ga–Ga has closed from 4.09 to 3.37 Å and Ga–Ga has closed from 4.09 to 3.49 Å. Of the host's atoms, these have drawn apart: Ga–Ga from 2.45 to 3.00 Å and Ga–Ga from 2.45 to 3.65 Å. The sheet bends by 0.4 Å across the cell.", "Bader_charges_e": ["B -0.74"], "one_electron_levels_in_the_gap_eV": {"HSE06": ["0.02: filled, 60% on Te, 38% on Ga", "1.53: empty, 56% on Ga, 41% on Te", "2.05: empty, 52% on Ga, 47% on Te"], "r²SCAN+rVV10 with spin–orbit coupling": ["0.37 (×2): empty"]}, "charge_correction_eV": 0.66, "nearest_atoms": ["B 0.02 -0.24 0.81", "Ga 0.02 -1.93 1.94", "Ga 1.73 0.87 1.23", "Ga -1.72 1.04 0.75", "Ga 0.02 -1.44 -1.02", "Ga -2.21 1.53 -1.61", "Te -1.95 3.48 2.08", "Te 1.94 3.47 1.93", "Te -3.90 0.30 2.24", "Te -0.20 0.27 -3.11", "Te 4.00 0.23 2.47", "Ga 1.91 1.51 -2.36", "Te -2.14 -3.29 2.60"], "next_states_found": [{"higher_by_eV": {"HSE06": 0.13}, "net_spin_μB": 0, "structure": "One B lies 1.90 Å inwards and 0.30 Å sideways from a site of Te, with 5 Ga at 2.11 (×2), 2.20 and 2.44 (×2) Å. Around a taken site of Te, Ga–Ga has closed from 4.09 to 3.25 Å. The sheet bends by 0.4 Å across the cell."}, {"higher_by_eV": {"HSE06": 0.19}, "net_spin_μB": 2, "structure": "One B lies 1.60 Å inwards and 0.50 Å sideways from a site of Te, with 4 Ga at 2.04, 2.14 (×2) and 2.19 Å. Around a taken site of Te, Ga–Ga has closed from 4.09 to 3.46 Å and Ga–Ga has closed from 4.09 to 3.57 Å (×2). Of the host's atoms, these have drawn apart: Ga–Ga from 2.45 to 3.02 Å. The sheet bends by 0.4 Å across the cell."}]}, {"charge": 0, "method": "HSE06", "net_spin_μB": 1, "structure": "One B lies 1.52 Å inwards and 0.47 Å sideways from a site of Te, with 4 Ga at 2.02, 2.14 (×2) and 2.20 Å. Around a taken site of Te, Ga–Ga has closed from 4.09 to 3.46 Å and Ga–Ga has closed from 4.09 to 3.52 Å. Of the host's atoms, these have drawn apart: Ga–Ga from 2.45 to 3.00 Å. The sheet bends by 0.4 Å across the cell.", "largest_moments_μB": ["Ga 0.19", "Ga 0.16", "Te 0.13", "B 0.10", "Te 0.08", "Te 0.08"], "Bader_charges_e": ["B -0.72"], "one_electron_levels_in_the_gap_eV": {"HSE06": ["0.12 (×2): up, filled, 55% on Te, 40% on Ga, 6% on B", "0.12: down, filled, 55% on Te, 40% on Ga, 5% on B", "0.82: down, empty, 47% on Ga, 44% on Te, 9% on B"], "r²SCAN+rVV10 with spin–orbit coupling": ["0.05 (×2): filled", "0.07: filled", "0.19: empty", "1.54 (×2): empty"]}, "nearest_atoms": ["B -0.01 -0.23 0.87", "Ga 0.07 -1.93 1.97", "Ga 1.74 0.99 0.93", "Ga -1.72 1.05 0.78", "Ga -0.03 -1.42 -0.98", "Ga 1.96 1.46 -1.66", "Ga -2.12 1.52 -1.60", "Te -1.93 3.50 2.13", "Te 1.94 3.50 2.03", "Te -0.05 0.35 -2.98", "Te -3.89 0.30 2.28", "Te 3.94 0.27 2.34", "Te -2.11 -3.30 2.62"], "next_states_found": [{"higher_by_eV": {"HSE06": 0.01}, "net_spin_μB": 1, "structure": "One B lies 0.92 Å inwards from a site of Te, with 3 Ga at 2.08 (×2) and 2.12 Å. Around a taken site of Te, Ga–Ga has closed from 4.09 to 3.57 Å and Ga–Ga has closed from 4.09 to 3.58 Å."}]}, {"charge": -1, "method": "HSE06", "net_spin_μB": 0, "structure": "One B lies 0.81 Å inwards from a site of Te, with 3 Ga at 2.08 Å. Around a taken site of Te, Ga–Ga has closed from 4.09 to 3.53 Å and Ga–Ga has closed from 4.09 to 3.54 Å (×2).", "Bader_charges_e": ["B -0.56"], "one_electron_levels_in_the_gap_eV": {"HSE06": ["0.17 (×2): filled, 50% on Te, 42% on Ga, 8% on B", "2.14: empty, 37% on B, 35% on Ga, 28% on Te"], "r²SCAN+rVV10 with spin–orbit coupling": ["0.02 (×4): filled", "0.10 (×2): filled", "0.15 (×2): filled", "1.65 (×2): empty"]}, "charge_correction_eV": 0.66, "nearest_atoms": ["B 0.00 0.00 1.66", "Ga -1.77 1.02 1.28", "Ga 1.77 1.02 1.28", "Ga 0.00 -2.04 1.29", "Ga 0.00 -2.30 -1.20", "Ga -1.99 1.15 -1.20", "Ga 1.99 1.15 -1.21", "Te 4.01 0.01 2.44", "Te -4.01 0.01 2.44", "Te -2.01 3.47 2.44", "Te 2.01 3.47 2.44", "Te 2.00 -3.48 2.44", "Te -2.00 -3.48 2.44"], "next_states_found": [{"higher_by_eV": {"HSE06": 0.19}, "net_spin_μB": 0, "structure": "One B lies 1.40 Å inwards and 0.42 Å sideways from a site of Te, with 4 Ga at 2.00, 2.12 (×2) and 2.22 Å. Around a taken site of Te, Ga–Ga has closed from 4.09 to 3.45 Å. Of the host's atoms, these have drawn apart: Ga–Ga from 2.45 to 2.98 Å. The sheet bends by 0.3 Å across the cell."}]}], "lowest_neutral_shapes_of_the_search": [{"method": "r²SCAN+rVV10, roughly, in the small cell", "above_the_lowest_eV": 0.0, "net_spin_μB": 1, "structure": "One B lies 0.79 Å inwards from a site of Te, with 3 Ga at 2.07 Å. Around a taken site of Te, Ga–Ga has closed from 4.06 to 3.48 Å and Ga–Ga has closed from 4.06 to 3.50 Å."}, {"method": "r²SCAN+rVV10, roughly, in the small cell", "above_the_lowest_eV": 0.35, "net_spin_μB": 1, "structure": "One B lies 1.40 Å inwards and 0.45 Å sideways from a site of Te, with 4 Ga at 2.01, 2.12 (×2) and 2.29 Å. Around a taken site of Te, Ga–Ga has closed from 4.06 to 3.50 Å and Ga–Ga has closed from 4.06 to 3.51 Å. Of the host's atoms, these have drawn apart: Ga–Ga from 2.43 to 2.91 Å."}], "run_times": ["r²SCAN+rVV10 single point in our DFT code (36 atoms): 15 s on 4 vCPUs (AMD EPYC).", "r²SCAN+rVV10 rough relaxations of the search, up to eight in turn, in our DFT code, 15 runs (36 atoms): 109 to 1,685 s each on 4 vCPUs (AMD EPYC 9755).", "relaxations with a learned potential, and not DFT (36 atoms): 5 s on one shared H100.", "r²SCAN+rVV10 single point in our DFT code, 7 runs (144 atoms): 76 to 533 s each on 16 vCPUs (AMD EPYC, AMD EPYC 9755).", "r²SCAN+rVV10 relaxation in our DFT code, 7 runs (144 atoms): 262 to 954 s each on 16 vCPUs (AMD EPYC 9755).", "r²SCAN+rVV10 relaxation in our DFT code, in which at least one calculation stopped for want of memory, 7 runs (144 atoms): 457 to 802 s each on 16 vCPUs (AMD EPYC 9755).", "r²SCAN+rVV10 relaxation in our DFT code, 7 runs (144 atoms): 17 to 25 s each on one H100.", "HSE06 single point in our DFT code (144 atoms): 19 s on one H200.", "HSE06 relaxation in our DFT code, 14 runs (144 atoms): 16 to 53 s each on one H100.", "HSE06 search for a lower electronic state in our DFT code, 6 runs (144 atoms): 49 to 61 s each on one H100.", "r²SCAN+rVV10 search for a lower electronic state in our DFT code, 6 runs (144 atoms): 927 to 1,325 s each on 16 vCPUs (AMD EPYC 9755).", "screened hybrid single point in our DFT code (144 atoms): 62 s on one H200.", "screened hybrid single point with a search for a lower electronic state in our DFT code, 5 runs (144 atoms): 81 to 192 s each on one H100.", "rev-vdW-DF2 single point in our DFT code (144 atoms): 58 s on 16 vCPUs (AMD EPYC).", "rev-vdW-DF2 relaxation with a search for a lower electronic state in our DFT code, 5 runs (144 atoms): 280 to 881 s each on 16 vCPUs (AMD EPYC 9755).", "r²SCAN+rVV10 spin–orbit single point in our DFT code (144 atoms): 23 s on one H200.", "r²SCAN+rVV10 spin–orbit single point with a search for a lower electronic state in our DFT code, 5 runs (144 atoms): 18 to 76 s each on one H100.", "r²SCAN+rVV10 search for a lower electronic state in our DFT code, in which at least one calculation stopped for want of memory, 2 runs (144 atoms): 471 to 580 s each on 16 vCPUs (AMD EPYC 9755).", "r²SCAN+rVV10 search for a lower electronic state in our DFT code, 2 runs (144 atoms): 19 to 39 s each on one H100."]}